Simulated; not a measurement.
{"formula": "Sn4SiSe6", "space_group": "Cc", "property": "effective masses", "method": {"name": "r²SCAN+rVV10 without spin–orbit coupling or phonons, as the bare bands' conductivity masses, averaged over each edge's carriers at 300 K", "program": "The DFT code and BoltzTraP2 26.3.1", "known_error": "In our tests against HSE06 with spin–orbit coupling, r²SCAN's mean masses were 8% off for the electrons of 12 semiconductors and 13% off for the holes of nine, which were mostly too light."}, "notes": ["A carrier's mass is the harmonic mean over directions.", "The distance to the next band is the least at one k-point, among the states within 0.1 eV of the edge.", "Spin–orbit coupling on its heavy atoms can change the masses markedly.", "Coordinates of k are in the reciprocal axes of the conventional cell.", "The remaining notes are on the crystal's structure and ground state.", "The gap in r²SCAN+rVV10 is typically 20 to 30% too narrow, by our tests."], "caution": "Some of these results are doubtful; see the notes after them.", "values": {"electron_mass_mₑ": 1.4, "electron_masses_by_direction_mₑ": {"at 11° from a": 0.94, "along b": 1.4, "at 11° from the normal to the ab plane": 2.2}, "electron_density_of_states_mass_mₑ": 3.2, "effective_density_of_conduction_states_at_300_K_per_cm3": 1.5e+20, "conduction_bottom_at": "near k = (0, 0.53, 0)", "distance_to_the_next_conduction_band_eV": 0.01, "hole_mass_mₑ": 0.47, "hole_masses_by_direction_mₑ": {"along a": 0.17, "normal to the ab plane": 2.4, "along b": 5.5}, "hole_density_of_states_mass_mₑ": 1.9, "effective_density_of_valence_states_at_300_K_per_cm3": 6.7e+19, "valence_top_at": "near k = (0.6, 0.03, −0.47)", "distance_to_the_next_valence_band_eV": 0.03}, "structure": {"cell": {"a": 17.306, "b": 6.933, "c": 13.136, "beta": 122.57}, "sites": [["Sn", "4a", 0, 0.0895, 0], ["Sn", "4a", 0.0005, 0.3609, 0.2702], ["Sn", "4a", 0.1733, 0.1619, 0.7965], ["Sn", "4a", 0.3161, 0.2933, 0.2008], ["Si", "4a", 0.2511, 0.2337, 0.5811], ["Se", "4a", 0.0178, 0.2447, 0.8202], ["Se", "4a", 0.0963, 0.2483, 0.5146], ["Se", "4a", 0.1432, 0.2159, 0.2097], ["Se", "4a", 0.2828, 0.4908, 0.5081], ["Se", "4a", 0.3008, 0.0278, 0.0285], ["Se", "4a", 0.3394, 0.2318, 0.7869]], "relaxed_in": "r²SCAN+rVV10", "starting_structure": "a calculated one from the Alexandria database"}, "ground_state": {"method": "r²SCAN+rVV10", "program": "dft", "energy_above_hull_meV_per_atom": 105, "magnetic_order": "none"}, "notes_on_the_results": {"notes": ["A check of the slopes at some points suggests that the interpolation makes the electrons about 10% too heavy.", "The remaining notes are on the crystal's structure and ground state.", "The crystal's relaxation moved far from the starting structure."]}, "run_times": {"this_property": ["r²SCAN+rVV10 single point with band energies, 7 runs (22 atoms, 24 k-points): from 21 s (bands at 2 k-points) to 5.7 min (bands at 260 k-points) on 16 vCPUs (Intel Xeon), summing to 23 min.", "BoltzTraP2, band interpolation and Boltzmann transport (22 atoms, 6 bands, 750 irreducible k-points): 25 s on 4 vCPUs (AMD EPYC).", "Together these used 6.2 vCPU-hours."]}}